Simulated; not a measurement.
{"formula": "Sr2Co(BO3)2", "space_group": "C2/m", "property": "surface energy and band edges", "of": {"face": "(2 0 -1)", "termination": "O, with B at 0.12 Å beneath it as cut"}, "method": {"name": "r²SCAN+U (U = 2.3 eV on Co) on a slab", "program": "dft", "known_error": "Magnets with a gap are untested, and on ten faces of other crystals ionisation energies were on average 0.8 eV too low in r²SCAN and 0.4 eV off in HSE06, and up to 1.7 and 1.1 too low. No slab in those tests had a U."}, "notes": ["The slab was started in the crystal's magnetic order, and no other was tried at the face.", "The band edges are the crystal's own, and leave out the face's states in the gap.", "The moments are sizes, for each element's outermost atoms, however deep those lie. Each is within a sphere whose radius is about 0.4 of its atom's shortest bond, so a change in that bond at the face changes the value by that alone.", "The cut breaks 20.7 Sr–O (2.65 to 2.67 Å) and 6.9 B–O (1.37 Å) bonds per nm², for the two new faces together.", "The slab is bare and stoichiometric. A learned potential (PET-OMat) chose its cut and starting positions, from which r²SCAN+U relaxed it, with its middle held. A reconstruction may have been missed.", "The remaining notes are on the crystal's structure and ground state.", "In our tests on oxides, the gap in r²SCAN with a U missed measured ones by 0.5 eV on average, and was about as often too wide as too narrow.", "r²SCAN+U can choose the wrong magnetic order, or give one to a crystal that really has none."], "caution": "Some of these results are doubtful; see the notes after them.", "structure": {"cell": {"a": 9.06, "b": 5.142, "c": 6.119, "beta": 118.11}, "sites": [["Sr", "4i", 0.2077, 0, 0.6862], ["Co", "2a", 0, 0, 0], ["B", "4i", 0.4407, 0, 0.2377], ["O", "4i", 0.2721, 0, 0.1599], ["O", "8j", 0.0285, 0.269, 0.2752]], "relaxed_in": "r²SCAN+U (U = 2.3 eV on Co)", "starting_structure": "a calculated one from the Open Quantum Materials Database", "slab": {"atoms": 110, "thickness_A": 21.7, "surface_cell": {"a": 6.2, "b": 9.55, "gamma": 101.7}}}, "values": {"surface_energy_J_per_m2": 1.04, "ionisation_energy_eV": 5.69, "electron_affinity_eV": 2.15, "gap_at_face_eV": 3.26, "filled_surface_states_above_valence_top_eV": 0.28, "tensile_surface_stress_averaged_over_directions_N_per_m": 2.1, "outer_atoms_move_out_from_slab_middle_A": {"O": 0.14}, "moment_within_spheres_of_topmost_atoms_μB": {"Co": 2.58}, "their_moment_within_spheres_in_the_crystal_μB": {"Co": 2.63}}, "ground_state": {"method": "r²SCAN+U", "program": "dft", "energy_above_hull_meV_per_atom": 0, "magnetic_order": "antiferromagnetic"}, "notes_on_the_results": {"notes": ["Relaxing forms new B–O bonds of 1.36 Å in place of severed ones.", "It moves O atoms by up to 1.2 Å, so the values are of a face that has rearranged, and may no longer end as it was cut.", "A calculation of the band edges in HSE06 failed.", "In the slab's middle, the orbitals that have a U started from the crystal's own filling. Near its faces they went on from a thinner slab's, which had started from that too. The free atoms were slightly shaken. Some or all of the outer Co ions ended in another filling than the crystal's. The outer ions' other fillings weren't searched, and one may lie lower.", "Another cut of this face gives 1.02 J/m²."]}, "run_times": {"this_property": ["The learned potential PET-OMat, first guess at the structure, which DFT may not use (22 atoms): 12 s on 4 vCPUs (AMD EPYC).", "The learned potential PET-OMat, screening and relaxations of candidate slabs, 4 runs: from 96 s (at most 96 atoms, 1 face) to 9.1 min (at most 96 atoms, 10 faces) on 16 vCPUs (AMD EPYC), summing to 19 min.", "r²SCAN+U relaxation in a fixed cell, 11 runs (spin-polarised): from 48 s (22 atoms, 72 k-points, 5 steps) to 15 min (110 atoms, 6 k-points, cell with vacuum, 8 steps) on 16 vCPUs (AMD EPYC), summing to 42 min.", "r²SCAN+U single point, 15 runs (spin-polarised): from 10 s (22 atoms, 60 k-points) to 3.5 min (110 atoms, 12 k-points, cell with vacuum) on 16 vCPUs (AMD EPYC), summing to 19 min.", "r²SCAN+U single point with band energies, 5 runs (spin-polarised): from 9 s (22 atoms, 36 k-points, bands at 1 k-point) to 6.6 min (110 atoms, 12 k-points, bands at 17 k-points, cell with vacuum) on 16 vCPUs (AMD EPYC), summing to 23 min.", "r²SCAN+U single point with band energies (22 atoms, 24 k-points, bands at 1 k-point, spin-polarised): 16 s on 4 vCPUs (AMD EPYC).", "HSE06 single point with band energies (22 atoms, 24 k-points, bands at 2 k-points, spin-polarised): 64 s on 16 vCPUs (AMD EPYC).", "HSE06 single point, 2 runs (spin-polarised, cell with vacuum): 44 min (44 atoms, 6 k-points) and 4.2 h (66 atoms, 4 k-points) on 16 vCPUs (AMD EPYC).", "HSE06 single point (88 atoms, 4 k-points, spin-polarised, cell with vacuum): 3.1 h on 32 vCPUs (AMD EPYC).", "HSE06 single point, unfinished (66 atoms, 4 k-points, spin-polarised, cell with vacuum): 5.0 h on 16 vCPUs (AMD EPYC).", "Together these used 286 vCPU-hours.", "These runs were for 4 cuts of its faces together."]}}